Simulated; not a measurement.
{"formula": "Ca2InN", "space_group": "Cmcm", "property": "surface energy and work function", "of": {"face": "(0 2 1)", "termination": "CaIn, with N at 0.76 Å beneath it as cut"}, "method": {"name": "r²SCAN on a slab", "program": "dft", "known_error": "In our r²SCAN tests, work functions were 0.2 eV too low on average and up to 0.7 (37 faces of 16 crystals), and five elements' mean surface energies within 21% of measurement; compounds' are untested."}, "notes": ["The surface stress is rough: in our test on one face of a metal, it went from 0.8 to 1.9 N/m with the mesh and the thickness.", "The cut breaks 15.2 Ca–In (3.48 to 3.67 Å), 5.1 Ca–N (2.52 Å) and 2.5 In–In (2.93 Å) bonds per nm², for the two new faces together.", "The slab is bare and stoichiometric. A learned potential (PET-OMat) chose its cut and starting positions, from which r²SCAN relaxed it. A reconstruction may have been missed, and no other thickness was tried."], "structure": {"cell": {"a": 3.484, "b": 20.298, "c": 4.972}, "sites": [["Ca", "4c", 0, 0.1217, 0.25], ["Ca", "4c", 0, 0.281, 0.25], ["In", "4c", 0, 0.4617, 0.25], ["N", "4c", 0, 0.6995, 0.25]], "relaxed_in": "r²SCAN", "starting_structure": "a measured one from the Crystallography Open Database", "slab": {"atoms": 24, "thickness_A": 13.4, "surface_cell": {"a": 3.48, "b": 11.43, "gamma": 98.8}}}, "values": {"surface_energy_J_per_m2": 0.81, "work_function_eV": 3.2, "tensile_surface_stress_averaged_over_directions_N_per_m": 0.6, "outer_atoms_move_out_from_slab_middle_A": {"Ca": -0.13, "In": 0.09}}, "ground_state": {"method": "r²SCAN", "program": "dft", "energy_above_hull_meV_per_atom": 0, "magnetic_order": "none"}, "notes_on_the_results": {"notes": ["Another cut of this face gives 0.79 J/m²."]}, "run_times": {"this_property": ["The learned potential PET-OMat, first guess at the structure, which DFT may not use (8 atoms): 12 s on 4 vCPUs (Intel Xeon).", "The learned potential PET-OMat, screening and relaxations of candidate slabs, 4 runs (at most 112 atoms): from 33 s (1 face) to 3.3 min (14 faces) on 16 vCPUs (AMD EPYC), summing to 5.1 min.", "r²SCAN relaxation in a fixed cell, 5 runs (cell with vacuum): from 21 s (16 atoms, 88 k-points, 4 steps) to 74 s (32 atoms, 44 k-points, 5 steps) on 16 vCPUs (AMD EPYC), summing to 3.9 min.", "r²SCAN single point, 9 runs: from 19 s (8 atoms, 1,344 k-points) to 89 s (32 atoms, 96 k-points, cell with vacuum) on 16 vCPUs (AMD EPYC), summing to 5.9 min.", "Together these used 4.0 vCPU-hours.", "These runs were for 5 cuts of its faces together."]}}